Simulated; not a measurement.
{"formula": "SmCd", "space_group": "Pm-3m", "property": "surface energy and work function", "of": {"face": "(1 1 1)", "termination": "half a plane of Cd, with Sm at 1.09 Å beneath it as cut"}, "method": {"name": "r²SCAN on a slab", "program": "our DFT code", "known_error": "In our r²SCAN tests on four faces of Fe and Ni, work functions were 0.25 to 1.0 eV too low, and Fe's mean surface energy matched measurement; other magnets' are untested."}, "notes": ["The slab was started in the crystal's magnetic order, and no other was tried at the face.", "The surface stress is rough: in our test on one face of a metal, it went from 0.8 to 1.9 N/m with the mesh and the thickness.", "The cut leaves half of one plane on each side, and a face that ends in a whole plane can have very different values.", "The cut breaks 24.1 Sm–Cd (3.28 Å) and 12.0 Sm–Sm (3.79 Å) bonds per nm², for the two new faces together.", "The slab is bare and stoichiometric. A learned potential (PET-OMat) chose its cut and starting positions, from which r²SCAN relaxed it. A reconstruction may have been missed, and no other thickness was tried.", "The remaining notes are on the crystal's structure and ground state.", "Sm is calculated as trivalent, with its 4f electrons held in the core, so their moment and levels are left out. Its PAW file is pslibrary's, regenerated with an added f projector that was set by agreement with VASP."], "caution": "The crystal's structure or ground state is in some doubt; see the notes after the results.", "values": {"surface_energy_J_per_m2": 1.07, "work_function_eV": 3.15, "tensile_surface_stress_averaged_over_directions_N_per_m": 1.0, "outer_atoms_move_out_from_slab_middle_A": {"Cd": -0.33}}, "structure": {"cell": {"a": 3.792}, "sites": [["Sm", "1a", 0, 0, 0], ["Cd", "1b", 0.5, 0.5, 0.5]], "relaxed_in": "r²SCAN", "starting_structure": "a measured one from the Crystallography Open Database", "slab": {"atoms": 28, "thickness_A": 15.3, "surface_cell": {"a": 5.36, "b": 9.29, "gamma": 90.0}}}, "ground_state": {"method": "r²SCAN", "program": "our DFT code", "energy_above_hull_meV_per_atom": 0, "magnetic_order_without_4f_moments": "ferromagnetic"}, "notes_on_the_results": {"notes": ["Another cut of this face gives 1.09 J/m², as the mean of its two sides.", "The remaining notes are on the crystal's structure and ground state.", "DFT often gives a metal weak moments, outside its 4f shells, that the real one lacks, so this one's may not be real. In the real crystal, ordered 4f spins can induce such weak moments, and set their order."]}, "run_times": {"this_property": ["The learned potential PET-OMat, first guess at the structure, which DFT may not use (2 atoms): 11 s on 4 vCPUs (AMD EPYC).", "The learned potential PET-OMat, screening and relaxations of candidate slabs, 3 runs (at most 96 atoms): from 23 s (1 face) to 35 s (8 faces) on 16 vCPUs (AMD EPYC), summing to 84 s.", "Our DFT code, r²SCAN relaxation in a fixed cell, 4 runs (spin-polarised, cell with vacuum): from 31 s (8 atoms, 100 k-points, 4 steps) to 3.2 min (28 atoms, 28 k-points, 5 steps) on 16 vCPUs (AMD EPYC), summing to 4.8 min.", "Our DFT code, r²SCAN single point, 3 runs (spin-polarised, cell with vacuum): from 63 s (14 atoms, 121 k-points) to 4.0 min (28 atoms, 66 k-points) on 16 vCPUs (AMD EPYC), summing to 6.2 min.", "Our DFT code, r²SCAN single point, 5 runs (spin-polarised): from 31 s (2 atoms, 4,050 k-points) to 3.0 min (4 atoms, 1,980 k-points) on 4 vCPUs (AMD EPYC), summing to 8.8 min.", "Together these used 3.9 vCPU-hours.", "These runs were for 4 cuts of its faces together."]}}